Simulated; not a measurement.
{"material": "amorphous Al₂O₃", "defect": "O vacancy", "method": "These results are calculated by density functional theory, in the hybrid HSE06 unless a key names another functional. The film is modelled by 6 periodic cells, with no surface, which were chosen from 8 for a low energy and a wide gap. First the learned potential PET-MAD-S 1.6 quenched them from the melt at about 60 K/ps, with springs to keep hot anions from pairing. r²SCAN then aged each by keeping whichever of over 100 local disturbances lowered it, and r²SCAN+rVV10 relaxed it to zero stress. Plain r²SCAN then relaxed its atoms once more. Each site is a random O atom of a cell. The film only relaxes about the defect, and isn't melted or annealed with it. The search can move the defect by a bond or more, and to another place at each charge. Our plane-wave PAW DFT code relaxed each charge at fixed volume and spin, first in r²SCAN (500 eV) from distorted starts and from the neighbouring charges' structures, and then in HSE06 (450 eV) from the best of those, at the k-point (¼, ¼, ¼), with Γ too for the band edges. Spin–orbit coupling and zero-point motion are left out. Charged cells have Kumagai and Oba's correction, and vertical levels that of Gake et al., both in our own code, with the film's dielectric constants from perturbation theory in r²SCAN, at Γ in one to three of its cells.", "known_error": "In our tests, mostly on vacancies, H and main-group guests in oxides and nitrides, a site's thermodynamic level in HSE06 moved by 0.05 eV in VASP at the same structures (root mean square), by 0.2 in a cell four times as large, and by 0.2 with 60% more starts, which moved a mean of six sites by 0.1. Most hardly moved, and a few by 1 eV or more. Those starts moved HSE06's vertical levels by 0.4 eV, and formation energies in both HSE06 and r²SCAN by 0.2, apart from two sites in Si₃N₄. Where we compared them, HSE06's gaps of such cells lay from about 1.5 eV under measured ones (SiO₂ and AlN) to about 1 over (Nb₂O₅), so whether a level near an edge is in a real film's gap isn't settled.", "check_against_measurements": "In HSE06, eleven vertical levels in amorphous oxides were 0.9 eV from measured absorption, photoemission and detrapping energies (root mean square), which misses our bar of 0.6, though an absorption also has the attraction that these leave out. The error in a change was 1.2 eV, against 2.1 for predicting none. HSE06's thermodynamic levels in two silicate glasses failed against redox potentials in melts: under 80% of pairs were in order, and changes were worse than predicting none. A melt compensates each charge and these cells don't, and the errors follow the defect's charge, by about 1 eV for each unit.", "definitions": "A level is the Fermi level at which two relaxed charges are equal in energy, whatever barrier lies between them. A vertical level keeps the atoms of its first charge, and has no attraction between electron and hole. Each method's edges are its own highest filled and lowest empty levels of the same cell with nothing added. They can be tail states, and they and the film's own traps can lie on the miscoordinated atoms that a fast quench leaves. U is the level at which a charge gains an electron less that at which it loses one. It is given only at sites where every carrier is on or beside the defect, so its mean needn't be the difference of the mean levels. A carrier counts as spread if under about half of it lies in a sphere of 15 atoms' volume. So small a cell can't hold a shallow, hydrogen-like state. A state with no unpaired electron is spin-restricted. Each method has its own state of each charge, which is the lowest that it found, except that one with a spread carrier has to be 0.7 eV lower to count, and one with a carrier trapped elsewhere 0.5 eV. Charges that weren't tried can be lower, as the film itself can trap further carriers. A bond is any contact within 0.45 Å of the covalent radii's sum that no third atom bridges at over 80°. Formation energies have the Fermi level at the method's own valence edge, and exchange atoms with O₂ molecules. They leave out what the glass itself gained, where undoing the defect shows a gain. That as first relaxed is of the vacancy where it was made, with no search.", "charges_tried": ["+2", "+1", "0", "−1", "−2"], "sites": 12, "levels": [{"charges": "+2/+1", "above_valence_edge_in_hse06_ev": {"mean": 4.46, "standard_deviation": 0.45, "sites": 12}, "below_conduction_edge_in_hse06_ev": {"mean": 1.0, "standard_deviation": 0.42, "sites": 12}, "above_valence_edge_by_site_in_hse06_ev": [4.75, 4.77, 4.39, 4.69, 4.59, 4.43, 5.48, 3.91, 3.73, 4.4, 4.26, 4.14], "above_valence_edge_in_r2scan_ev": {"mean": 3.52, "standard_deviation": 0.47, "sites": 12}}, {"charges": "+1/0", "above_valence_edge_in_hse06_ev": {"mean": 3.39, "standard_deviation": 0.59, "sites": 12}, "below_conduction_edge_in_hse06_ev": {"mean": 2.07, "standard_deviation": 0.54, "sites": 12}, "above_valence_edge_by_site_in_hse06_ev": [3.66, 3.82, 3.72, 2.91, 3.9, 3.1, 4.59, 2.98, 2.69, 3.53, 2.51, 3.3], "above_valence_edge_in_r2scan_ev": {"mean": 2.6, "standard_deviation": 0.61, "sites": 12}}, {"charges": "0/−1", "above_valence_edge_in_hse06_ev": {"mean": 5.71, "standard_deviation": 0.24, "sites": 12}, "below_conduction_edge_in_hse06_ev": {"mean": -0.25, "standard_deviation": 0.23, "sites": 12}, "above_valence_edge_by_site_in_hse06_ev": [5.86, 5.94, 5.98, 5.86, 5.5, 5.61, 5.71, 5.61, 5.87, 5.12, 5.79, 5.67], "above_valence_edge_where_all_carriers_are_on_or_beside_the_defect_in_hse06_ev": {"mean": 5.71, "standard_deviation": 0.25, "sites": 11}, "above_valence_edge_in_r2scan_ev": {"mean": 4.78, "standard_deviation": 0.22, "sites": 12}, "notes_on_hse06": ["At 11 of the 12 sites it lies above the conduction edge, so charge −1 is at best metastable.", "At 1 of the 12 sites a carrier lies mainly on the film's atoms beyond the defect's first neighbours at charge −1, in a trap that the film has anyway or that the defect made, or the defect has moved."]}, {"charges": "−1/−2", "above_valence_edge_in_hse06_ev": {"mean": 5.04, "standard_deviation": 0.51, "sites": 12}, "below_conduction_edge_in_hse06_ev": {"mean": 0.42, "standard_deviation": 0.42, "sites": 12}, "above_valence_edge_by_site_in_hse06_ev": [5.35, 5.29, 5.46, 4.69, 4.99, 4.4, 5.2, 5.93, 5.47, 4.5, 4.24, 4.95], "above_valence_edge_where_all_carriers_are_on_or_beside_the_defect_in_hse06_ev": {"mean": 5.05, "standard_deviation": 0.53, "sites": 11}, "above_valence_edge_in_r2scan_ev": {"mean": 4.28, "standard_deviation": 0.49, "sites": 12}, "notes_on_hse06": ["At 4 of the 12 sites neither charge is the lowest anywhere in the gap.", "At 1 of the 12 sites it lies above the conduction edge, so charge −2 is at best metastable.", "At 1 of the 12 sites a carrier lies mainly on the film's atoms beyond the defect's first neighbours at charge −1 and −2, in a trap that the film has anyway or that the defect made, or the defect has moved."]}, {"charges": "+2/0", "above_valence_edge_in_hse06_ev": {"mean": 3.93, "standard_deviation": 0.49, "sites": 12}, "below_conduction_edge_in_hse06_ev": {"mean": 1.54, "standard_deviation": 0.45, "sites": 12}, "above_valence_edge_by_site_in_hse06_ev": [4.2, 4.29, 4.05, 3.8, 4.24, 3.77, 5.03, 3.44, 3.21, 3.96, 3.38, 3.72], "above_valence_edge_in_r2scan_ev": {"mean": 3.06, "standard_deviation": 0.51, "sites": 12}}, {"charges": "0/−2", "above_valence_edge_in_hse06_ev": {"mean": 5.37, "standard_deviation": 0.32, "sites": 12}, "below_conduction_edge_in_hse06_ev": {"mean": 0.09, "standard_deviation": 0.24, "sites": 12}, "above_valence_edge_by_site_in_hse06_ev": [5.61, 5.62, 5.72, 5.28, 5.25, 5.01, 5.46, 5.77, 5.67, 4.81, 5.01, 5.31], "above_valence_edge_where_all_carriers_are_on_or_beside_the_defect_in_hse06_ev": {"mean": 5.38, "standard_deviation": 0.33, "sites": 11}, "above_valence_edge_in_r2scan_ev": {"mean": 4.53, "standard_deviation": 0.31, "sites": 12}, "notes_on_hse06": ["At 5 of the 12 sites it lies above the conduction edge, so charge −2 is at best metastable.", "At 1 of the 12 sites a carrier lies mainly on the film's atoms beyond the defect's first neighbours at charge −2, in a trap that the film has anyway or that the defect made, or the defect has moved."]}], "vertical_levels": [{"from_charge": "+1", "to_charge": "+2", "above_valence_edge_in_hse06_ev": {"mean": 1.74, "standard_deviation": 0.67, "sites": 12}, "below_conduction_edge_in_hse06_ev": {"mean": 3.72, "standard_deviation": 0.64, "sites": 12}, "above_valence_edge_by_site_in_hse06_ev": [1.82, 1.99, 1.56, 1.95, 2.01, 1.99, 3.24, 0.69, 1.09, 2.13, 1.0, 1.4]}, {"from_charge": "+1", "to_charge": "0", "above_valence_edge_in_hse06_ev": {"mean": 5.38, "standard_deviation": 0.41, "sites": 11}, "below_conduction_edge_in_hse06_ev": {"mean": 0.09, "standard_deviation": 0.39, "sites": 11}, "above_valence_edge_by_site_in_hse06_ev": [5.61, 5.44, 5.44, 5.53, 5.48, 5.6, 6.24, 4.73, 5.06, null, 4.91, 5.12], "notes_on_hse06": ["At 4 of the 12 sites it lies within the conduction band.", "At 1 of the 12 sites there is no value, as a carrier lay away from the defect, the orbital nearest the gap wasn't the defect's, the changed state wasn't found on it, or a calculation failed. The mean leaves such sites out."]}, {"from_charge": "0", "to_charge": "+1", "above_valence_edge_in_hse06_ev": {"mean": 1.21, "standard_deviation": 0.54, "sites": 12}, "below_conduction_edge_in_hse06_ev": {"mean": 4.25, "standard_deviation": 0.45, "sites": 12}, "above_valence_edge_by_site_in_hse06_ev": [1.46, 1.9, 1.78, 0.87, 0.87, 1.09, 2.23, 1.01, 0.7, 1.3, 0.43, 0.92]}, {"from_charge": "−1", "to_charge": "0", "above_valence_edge_in_hse06_ev": {"mean": 3.91, "standard_deviation": 0.38, "sites": 11}, "below_conduction_edge_in_hse06_ev": {"mean": 1.57, "standard_deviation": 0.37, "sites": 11}, "above_valence_edge_by_site_in_hse06_ev": [4.36, 3.55, 3.86, 4.29, 3.73, 3.72, 3.59, 3.79, 4.72, 3.78, 3.57, null], "notes_on_hse06": ["At 1 of the 12 sites there is no value, as a carrier lay away from the defect, the orbital nearest the gap wasn't the defect's, the changed state wasn't found on it, or a calculation failed. The mean leaves such sites out."]}, {"from_charge": "−1", "to_charge": "−2", "above_valence_edge_in_hse06_ev": {"mean": 6.65, "standard_deviation": 0.16, "sites": 7}, "below_conduction_edge_in_hse06_ev": {"mean": -1.21, "standard_deviation": 0.09, "sites": 7}, "above_valence_edge_by_site_in_hse06_ev": [null, 6.7, 6.91, null, 6.44, 6.54, 6.79, null, null, 6.66, 6.54, null], "notes_on_hse06": ["At 5 of the 12 sites there is no value, as a carrier lay away from the defect, the orbital nearest the gap wasn't the defect's, the changed state wasn't found on it, or a calculation failed. The mean leaves such sites out.", "At 7 of the 12 sites it lies within the conduction band."]}, {"from_charge": "−2", "to_charge": "−1", "above_valence_edge_in_hse06_ev": {"mean": 3.27, "standard_deviation": 0.74, "sites": 11}, "below_conduction_edge_in_hse06_ev": {"mean": 2.21, "standard_deviation": 0.71, "sites": 11}, "above_valence_edge_by_site_in_hse06_ev": [2.73, 3.11, 3.86, 2.89, 3.67, 2.65, 3.26, 4.66, 4.21, 2.46, 2.44, null], "notes_on_hse06": ["At 1 of the 12 sites there is no value, as a carrier lay away from the defect, the orbital nearest the gap wasn't the defect's, the changed state wasn't found on it, or a calculation failed. The mean leaves such sites out."]}], "u_by_charge_in_hse06_ev": {"+1": {"mean": -1.07, "standard_deviation": 0.37, "sites": 12}, "0": {"mean": 2.31, "standard_deviation": 0.69, "sites": 11}, "−1": {"mean": -0.67, "standard_deviation": 0.5, "sites": 11}}, "neutral_formation_energy_as_first_relaxed_in_hse06_ev": {"mean": 6.36, "standard_deviation": 0.33, "sites": 12}, "neutral_formation_energy_as_first_relaxed_in_r2scan_ev": {"mean": 6.65, "standard_deviation": 0.33, "sites": 12}, "states_in_hse06": [{"charge": "+2", "sites_where_it_is_the_lowest_of_the_charges_tried_somewhere_in_the_gap": 12, "sites_by_unpaired_electrons": {"0": 12}, "formation_energy_in_hse06_ev": {"mean": -1.95, "standard_deviation": 0.91, "sites": 12}, "formation_energy_in_r2scan_ev": {"mean": 0.11, "standard_deviation": 0.93, "sites": 12}}, {"charge": "+1", "sites_by_where_its_carriers_lie": {"on or beside the defect": 12}, "sites_where_it_is_the_lowest_of_the_charges_tried_somewhere_in_the_gap": 0, "sites_by_unpaired_electrons": {"1": 12}, "sites_by_element_with_most_spin": {"Al": 12}, "formation_energy_in_hse06_ev": {"mean": 2.52, "standard_deviation": 0.54, "sites": 12}, "formation_energy_in_r2scan_ev": {"mean": 3.62, "standard_deviation": 0.55, "sites": 12}}, {"charge": "0", "sites_by_where_its_carriers_lie": {"on or beside the defect": 12}, "sites_where_it_is_the_lowest_of_the_charges_tried_somewhere_in_the_gap": 12, "sites_by_unpaired_electrons": {"0": 12}, "formation_energy_in_hse06_ev": {"mean": 5.91, "standard_deviation": 0.41, "sites": 12}, "formation_energy_in_r2scan_ev": {"mean": 6.22, "standard_deviation": 0.39, "sites": 12}}, {"charge": "−1", "sites_by_where_its_carriers_lie": {"on or beside the defect": 11, "some trapped elsewhere in the film": 1}, "sites_where_it_is_the_lowest_of_the_charges_tried_somewhere_in_the_gap": 0, "sites_by_unpaired_electrons": {"1": 12}, "sites_by_element_with_most_spin": {"Al": 12}, "formation_energy_in_hse06_ev": {"mean": 11.62, "standard_deviation": 0.44, "sites": 12}, "formation_energy_in_r2scan_ev": {"mean": 11.0, "standard_deviation": 0.44, "sites": 12}}, {"charge": "−2", "sites_by_where_its_carriers_lie": {"on or beside the defect": 11, "some trapped elsewhere in the film": 1}, "sites_where_it_is_the_lowest_of_the_charges_tried_somewhere_in_the_gap": 7, "sites_by_unpaired_electrons": {"0": 12}, "formation_energy_in_hse06_ev": {"mean": 16.66, "standard_deviation": 0.86, "sites": 12}, "formation_energy_in_r2scan_ev": {"mean": 15.27, "standard_deviation": 0.84, "sites": 12}}], "film": {"cells": 6, "atoms_in_a_cell": {"Al": 44, "O": 66}, "atoms_of_all_its_cells_by_number_of_bonds_in_r2scan": {"Al": {"4": 123, "5": 122, "6": 19}, "O": {"2": 13, "3": 342, "4": 41}}, "density_in_r2scan_rvv10_g_per_cm3": 3.18, "static_dielectric_constant_in_r2scan": 7.95, "electronic_dielectric_constant_in_r2scan": 2.79, "gap_in_hse06_ev": 5.46, "gap_in_r2scan_ev": 4.36, "cells_found_to_trap_one_hole_stably_with_nothing_added_in_hse06": "6 of 6", "level_of_that_hole_above_valence_edge_in_hse06_ev": {"mean": 0.62, "standard_deviation": 0.25, "sites": 6}, "cells_found_to_trap_one_electron_stably_with_nothing_added_in_hse06": "0 of 6"}, "run_times": ["a batch of r²SCAN relaxations in our DFT code, 439 runs (109 to 110 atoms): 11 to 931 s each on 16 vCPUs (AMD EPYC, Intel Xeon).", "a batch of r²SCAN single points in our DFT code, 6 runs (110 atoms): 9 to 12 s each on 16 vCPUs (AMD EPYC).", "a batch of HSE06 relaxations in our DFT code, 80 runs (2 to 110 atoms): 22 to 899 s each on 16 vCPUs (AMD EPYC).", "a batch of HSE06 single points in our DFT code, 18 runs (109 to 110 atoms): 19 to 591 s each on 16 vCPUs (AMD EPYC)."]}